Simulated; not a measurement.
{"property": "adsorption energy", "adsorbate": "SiH2I2", "adsorbate_name": "diiodosilane", "adsorbate_formula": "H2I2Si", "surface": "bare wurtzite ZnO(10-10)", "series": ["Adsorption of the disubstituted silanes, SiH2X2, on bare wurtzite ZnO(10-10), changing the group X", "Adsorption of SiH2I2 on the bare nonpolar faces of hexagonal semiconductors, changing the compound", "Adsorption of SiH2I2 on bare oxides, changing the oxide", "Adsorption of SiH2I2 on wurtzite ZnO(10-10), changing how the surface is ended"], "definition": "The energy of the slab with one adsorbate, less those of the relaxed clean slab and the free adsorbate, so that a negative one means binding. It has no zero-point, thermal or spin–orbit term.", "method": "Plane-wave PAW DFT, with a dipole correction and Gaussian smearing of 0.01 eV, extrapolated to none. r²SCAN+rVV10 relaxed the slabs at a cutoff of 570 eV with the Γ point. rev-vdW-DF2, RPBE-D3, HSE06-D3 and ωB97M-V are self-consistent single points on those structures, at 510 eV (570 for ωB97M-V). D3 is the dftd3 library's, with zero damping for RPBE and Becke–Johnson damping for HSE06. The free adsorbate is in a box, at Γ. The DFT code's cutoffs are the middle of a smooth edge, and its single points have its search for lower electronic states. The slab's runs have no spin, and that with the adsorbate was tested for a magnetic state.", "slab": "The slab was cut from the bulk crystal, with 4 bilayers, of which the lowest 2 are held. Its back is bare and relaxed. Its cell has 64 Zn and 64 O, and one adsorbate on one side, which is 0.75 per nm².", "search": "The learned potential PET-MAD with D3 proposed poses from 80 starts and 48 further moves, and a second search proposed other sites for a product. DFT took a few steps in 18 trials, and went on to relax 4. The search was for the whole molecule, and didn't look for its reactions, whose products may lie much lower. Starts were put in contact, so a barrier may lie between the gas and a structure here.", "known_errors": "Against 25 measured energies of small molecules on bare MgO, TiO₂ and ZnO, r²SCAN+rVV10 passed our check. It missed them by 0.12 eV on average (20% of their mean), always binding too strongly, and changes between like cases by 0.08 eV (23%). The other methods' errors in the energies were 9% in rev-vdW-DF2, 17% in RPBE-D3, 24% in HSE06-D3 and 19% in ωB97M-V. None of those adsorbates had I or Si, so this case counts as unchecked. In 76 adsorptions of molecules on silicon and, less often, its oxide and nitride, mostly weak ones, the mean differences from our values corrected to CCSD(T) were 8% (0.05 eV) for r²SCAN+rVV10, 10% for rev-vdW-DF2, 12% for ωB97M-V, 15% for RPBE-D3 and 17% for HSE06-D3. In 70 random cases, two searches that were at least as thorough as this one differed by over 0.05 eV in five (by up to 1.2 eV, or about 50%), and in a sixth only one of them found a minimum with the molecule whole. So a lower structure is missed in a few per cent or more. In 25 cases, 1.3 to 2 times the area moved the energy by 0.02 eV on average (1%), and 0.19 at most. In 27 cases on nine crystalline faces, a slab half as thick again moved it by 0.01 eV on average (1%) and 0.08 at most, but on rutile TiO₂(110) the thickness moved it by up to 0.3 eV (12%).", "adsorption_energy_eV": {"r²SCAN+rVV10": -1.1, "rev-vdW-DF2": -0.93, "RPBE-D3": -0.97, "HSE06-D3": -1.26, "ωB97M-V": -1.07}, "agreement": "The 5 functionals agree on the sign. They span 0.33 eV, or 30% of r²SCAN+rVV10's value.", "lower_product_from_another_start": {"about": "So in r²SCAN+rVV10 the whole adsorbate is at best metastable. The barrier to this wasn't calculated and may be high, and other products may lie lower.", "binding": "It is split into H2ISi (bonded to the surface's O and Zn) and I (bonded to the surface's Zn). Within the adsorbate 1 I–Si bond opened. Within the slab 1 Zn–O bond opened and 1 Zn–O bond formed.", "energy_from_the_same_zero_eV": {"r²SCAN+rVV10": -3.29, "rev-vdW-DF2": -2.93, "RPBE-D3": -2.99, "HSE06-D3": -3.57, "ωB97M-V": -3.44}}, "log10_of_the_desorption_rate_per_s": {"about": "Only an estimate, which takes the binding energy for the barrier. Its prefactor of 1e16 per second is assumed, and could be off by two or three powers of ten. Each 0.1 eV of error in the energy is about another, and r²SCAN+rVV10 mostly binds too strongly, so the true rate is probably higher, and may lie outside the range. A reaction may come first.", "150 °C": {"r²SCAN+rVV10": 3, "range_over_the_functionals": [1, 5]}, "300 °C": {"r²SCAN+rVV10": 6, "range_over_the_functionals": [5, 8]}}, "in_r²SCAN+rVV10": {"geometry": {"about": "A bond here is a distance within 0.4 Å of the sum of two covalent radii, or 0.3 Å with H.", "binding": "2 of its I are each bonded to 1 Zn of the surface.", "bonds_to_the_surface": {"adsorbate I (which had bonds to 1 Si) to surface Zn (which had bonds to 3 O)": {"ang": [2.87, 2.87], "bond_index_ICOBI": [0.15, 0.15]}}, "height_of_its_lowest_I_over_the_outermost_O_ang": 2.48, "its_most_changed_bonds_free_and_adsorbed_ang": {"I–Si": [[2.435, 2.46], [2.435, 2.46]], "Si–H": [[1.475, 1.473], [1.475, 1.475]]}, "largest_move_in_the_slab_but_for_H_ang": {"Zn": 0.16}, "shortest_distance_to_its_periodic_images_ang": 8.07}, "parts_of_the_energy_eV": {"straining_the_slab": 0.11, "straining_the_adsorbate": 0.03, "joining_the_two_in_those_shapes": -1.24}, "rVV10's_term_within_the_whole_eV": -0.43, "bader_charges_e": {"net_on_the_adsorbate's_atoms": 0.19, "at_its_closest_bonds_before_and_after": {"adsorbate I (which had bonds to 1 Si)": [-0.59, -0.5], "surface Zn (which had bonds to 3 O)": [1.25, 1.21]}}, "dipole_of_the_free_adsorbate_debye": 0.78, "shift_of_the_vacuum_level_on_adsorption_eV": -0.81, "vibrations": {"about": "Harmonic and unscaled. The slab is fixed but for atoms bonded to the adsorbate (unless 6.5 or more times as heavy as their partner), so some modes are partly the slab's. The zero-point change is with all of it fixed. The adsorbed list has only modes with over 12% of their kinetic energy on the adsorbate, so it may lack the I–Zn stretching against the surface, in which mostly the slab's lighter atom moves. Modes against the surface are rough, and those under 100 cm⁻¹ aren't listed.", "free_per_cm": [2261, 2242, 929, 792, 664, 497, 395, 326], "adsorbed_per_cm": [2286, 2247, 892, 745, 626, 491, 367, 321], "change_of_zero_point_energy_on_adsorption_eV": 0.01}, "other_relaxed_structures": [{"binding": "1 of its I is bonded to 1 Zn of the surface.", "closest_bonds": ["adsorbate I (which had bonds to 1 Si) to surface Zn (which had bonds to 3 O), 2.80 Å"], "energy_from_the_same_zero_eV": -0.87}], "structure": {"about": "In Å, from the slab's nearest atom, with z along the outward normal.", "cell_ang": [[12.903, 0.0, 0.0], [0.0, 10.392, 0.0], [0.0, 0.0, 30.0]], "adsorbate": ["Si 1.60 -1.46 3.05", "H 1.60 -1.25 4.51", "H 1.60 -0.24 2.23", "I -0.38 -2.80 2.48", "I 3.58 -2.81 2.48"], "nearest_atoms_of_the_slab": ["O 0.00 0.00 0.00", "O 3.21 0.00 0.00", "Zn 3.23 -1.86 -0.20", "Zn -0.02 -1.86 -0.20", "Zn 1.60 0.58 -0.85", "O 3.22 -5.20 -0.01", "O -0.01 -5.20 -0.01", "O -1.62 -2.62 -0.98", "O 4.83 -2.62 -0.98", "O 1.60 -2.60 -0.94"]}}, "orbital_levels_from_the_vacuum_eV": {"about": "A thin slab's edges differ from a thick crystal's, and may be those of either face. An empty level within 1.2 eV of the vacuum is left out.", "r²SCAN+rVV10": {"clean_slab_over_the_whole_zone": {"highest_filled": -5.9, "lowest_empty": -4.64}, "free_adsorbate": {"highest_filled": -6.93, "lowest_empty": -2.03}, "with_the_adsorbate_on_the_mesh": {"highest_filled": -5.1, "lowest_empty": -3.81, "shares_of_those_on_the_adsorbate": [0.0, 0.01]}}, "HSE06": {"clean_slab_over_the_whole_zone": {"highest_filled": -6.7, "lowest_empty": -4.16}, "free_adsorbate": {"highest_filled": -7.38, "lowest_empty": -1.9}, "with_the_adsorbate_on_the_mesh": {"highest_filled": -5.94, "lowest_empty": -3.36, "shares_of_those_on_the_adsorbate": [0.0, 0.01]}}}, "runs_below": "They are those on the slab with its adsorbate, and any that ran out of memory. The references' had like inputs, and are left out with their warnings. The first steps were stopped after six on purpose, which the DFT code can call a failure.", "run_times": ["search for poses with the learned potential PET-MAD-S 1.6.0 and D3 (133 atoms): 1,123 s on 16 vCPUs (AMD EPYC).", "r²SCAN+rVV10 first steps from several poses in the DFT code, 5 runs (133 atoms): 389 to 840 s each on 8 vCPUs (AMD EPYC, Intel Xeon).", "r²SCAN+rVV10 relaxation, 2 runs (133 atoms): 57 to 86 s each on 8 vCPUs (AMD EPYC, Intel Xeon).", "relaxations with a learned potential, and not DFT (133 atoms): 32 s on one shared H100.", "r²SCAN+rVV10 forces at displaced structures, for vibrations, in the DFT code (133 atoms): 2,558 s on 8 vCPUs (Intel Xeon).", "r²SCAN+rVV10 single point, 3 runs (133 atoms): 175 to 741 s each on 8 vCPUs (AMD EPYC, Intel Xeon).", "run in the DFT code that needed more memory, 3 runs: 443 to 1,464 s each on 8 vCPUs (AMD EPYC, Intel Xeon).", "r²SCAN+rVV10 single point (133 atoms): 70 s on 16 vCPUs (AMD EPYC).", "rev-vdW-DF2 and RPBE single points, 2 runs (133 atoms): 67 to 101 s each on 8 vCPUs (AMD EPYC, Intel Xeon).", "HSE06 single point, 2 runs (133 atoms): 622 to 982 s each on 8 vCPUs (AMD EPYC, Intel Xeon).", "ωB97M-V single point, 2 runs (133 atoms): 1,757 to 2,141 s each on 16 vCPUs (Intel Xeon)."]}